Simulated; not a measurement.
{"material": "amorphous SiO₂/largely crystalline HfO₂ with an oxide layer of 50% Dy and 50% Gd", "family": "dipole layers between amorphous silica and largely crystalline hafnia", "design": {"dopant": "Dy", "codopant": "Gd", "share": 50}, "added_cations_1e14_per_cm2": {"Dy": 3.63, "Gd": 3.63}, "method": "Learned potentials made this structure. NEP89 quenched the two films, and PET-MAD relaxed them, and then, with every mass set to 25 u, melted the middle of the stack at 5000 K, held it at 3200 K for 4.5 ps, cooled it to 1400 K in 9 ps and then to 100 K, and relaxed it. r²SCAN in VASP at 420 eV (PAW, Γ point, dipole correction) then relaxed it for up to 12 steps, towards 0.12 eV/Å. Atoms tagged 0 stayed where the potentials put them, and those tagged 2 moved as one body. A threshold shift is the vacuum step of a blank, which is the same stack with a layer of HfO₂, less this stack's. The learned potential is poor for open 4f shells, so it melted Y in place of Dy, and only the DFT relaxation tells the two apart. There Dy is trivalent, with its 4f electrons held in the core, so their levels are left out of the gap. The learned potential is poor for open 4f shells, so it melted Y in place of Gd, and only the DFT relaxation tells the two apart. There Gd is trivalent, with its 4f electrons held in the core, so their levels are left out of the gap. Our DFT code has no PAW file of Eu, Gd or Yb with 4f in the core, so VASP calculated these cells. The undoped ones are our DFT code's.", "check_against_measurements": "This method missed its check: for six elements, differences between mean shifts were 0.32 V off, where 0.25 was allowed and predicting no change gives 0.44. That supports a large change's direction, and not its size. The other quantities are unchecked. Measured with Dy alone, in other stacks: about −0.25 V from a 1 nm cap, of which an unknown share reached the interface (Van Elshocht et al., Journal of Vacuum Science and Technology B 27, 209, 2009). Measured with Gd alone, in other stacks: about −0.35 V from a cap of unknown dose, though +0.11 V without the gate's silicon overlayer (Caraveo-Frescas et al., Applied Physics Letters, 2012).", "limits": "There is no silicon channel, gate metal or fixed charge, and the layer was put at the interface by hand. The potentials have no explicit long-range electrostatics. PET-MAD's energies favour large dipoles more than r²SCAN's do, so it probably exaggerates differences between layers. The slab's free faces can set its gap. The melt's height is fixed by an assumed volume for each oxide, which the added thickness mostly repeats.", "note": "This is one small glass. Its step scatters from glass to glass by 0.6 to 1.2 V, depending on the layer, so only the mean of many is a prediction. A state's shares are of its weight inside VASP's PAW spheres, and another division would give other shares.", "caution": "Some of these results are doubtful; see the notes after them.", "zero_of_the_shifts": "The blank only adds HfO₂ to HfO₂, which should shift nothing, yet its vacuum step lies 0.26 ± 0.05 V from that of the stack with no layer, for an unknown cause. So the zero of these shifts is unsure by about that much, and those from the blank were mostly more negative than the measured ones.", "threshold_shift_of_all_cells_V": {"mean": -0.397, "standard_error": 0.07, "cells": 128, "mean_from_the_stack_with_no_layer": -0.133}, "r2SCAN": {"vacuum_step_hafnia_less_silica_eV": -2.077, "slab_gap_eV": 4.097, "highest_filled_state_shares": {"O": 0.96, "Si": 0.0, "Hf": 0.0, "Gd": 0.0, "Dy": 0.03}, "lowest_empty_state_shares": {"O": 0.14, "Si": 0.0, "Hf": 0.84, "Gd": 0.02, "Dy": 0.0}, "threshold_shift_V": 0.459, "largest_force_left_eV_per_angstrom": 0.113, "dopants": {"Dy": {"effective_coordination_number": 5.53, "oxygen_bond_angstrom": 2.31, "share_of_its_oxygens_on_Si": 0.36, "share_of_its_oxygens_on_Hf": 0.77}, "Gd": {"effective_coordination_number": 5.91, "oxygen_bond_angstrom": 2.319, "share_of_its_oxygens_on_Si": 0.12, "share_of_its_oxygens_on_Hf": 0.88}}, "Si_O_Si_bridges": 43, "oxygens_on_one_Si": 10, "O_O_bonds": 0}, "structure_from_the_learned_potentials": {"cell_angstrom": [10.5, 10.5, 29.0], "elements": "O O O O Si O Si O O O O O Si O O Si Si Si O Si Si O O O Si O Si O O Si O O O Si O O O O O Si Si O O Si O O O O O Si Si O O O O O O Si Si O Si O O O Si Si O O Si O O Si O O Hf Hf O O O O O O O O O Hf Hf O Hf O Hf Hf Hf Hf O O Hf O Hf O O O O O O O O Hf Hf O Hf Hf Hf O O O Hf O O O O O O Hf O Hf O O O O O O Hf Hf O O O Hf O O O O Hf Hf O O O Gd O O Dy Dy O O Dy O Gd Dy O Gd O Gd O O", "tags": "10110000110111101011100100001110110111110001000101110100000011100101001011211212112221121211122221221211121222221122222121121111121221211112221211111111111111111111", "positions_angstrom": [[3.801, 8.052, 10.532], [8.443, 6.073, 7.759], [6.614, 5.309, 12.368], [5.158, 9.886, 11.864], [9.724, 2.888, 8.241], [2.887, 0.908, 7.945], [4.263, 3.494, 6.913], [10.034, 6.24, 5.75], [0.813, 8.866, 10.107], [1.129, 1.532, 12.721], [4.219, 4.968, 6.246], [10.372, 6.516, 9.98], [3.474, 1.804, 9.19], [5.459, 5.927, 10.022], [1.349, 6.829, 12.084], [7.697, 0.242, 5.77], [2.095, 2.55, 11.798], [8.454, 5.959, 6.126], [7.047, 1.167, 11.179], [2.159, 5.373, 11.886], [7.157, 5.402, 13.882], [3.634, 6.554, 8.108], [2.22, 6.694, 5.944], [8.9, 2.749, 12.052], [1.938, 1.7, 6.859], [7.77, 4.581, 5.536], [6.352, 8.117, 6.03], [4.83, 7.526, 5.886], [8.042, 5.865, 10.261], [5.857, 0.232, 10.657], [6.911, 3.59, 10.361], [3.028, 2.708, 6.157], [8.914, 8.838, 8.944], [9.214, 5.727, 9.17], [8.655, 2.882, 7.053], [8.993, 2.072, 9.475], [3.948, 7.79, 13.176], [2.867, 5.27, 13.37], [1.31, 3.996, 11.751], [8.018, 2.418, 10.772], [7.491, 9.409, 8.414], [9.236, 10.458, 5.327], [0.541, 7.594, 7.844], [1.893, 0.363, 13.65], [6.641, 9.567, 5.298], [3.904, 3.24, 8.505], [10.012, 4.357, 8.875], [6.554, 9.682, 9.671], [6.643, 8.289, 7.613], [3.99, 6.589, 9.745], [6.697, 5.152, 10.744], [2.297, 2.006, 10.288], [7.672, 0.173, 7.405], [0.667, 10.109, 14.464], [0.144, 10.117, 7.612], [0.609, 8.67, 5.443], [5.844, 3.1, 6.742], [0.024, 8.908, 8.692], [0.727, 7.261, 6.244], [7.322, 1.73, 5.218], [0.258, 7.625, 11.074], [3.511, 2.681, 12.528], [2.99, 5.558, 10.521], [1.306, 0.767, 5.687], [0.179, 10.134, 5.981], [3.882, 8.874, 12.001], [0.671, 2.4, 7.66], [7.738, 6.894, 14.281], [3.73, 6.478, 6.51], [7.495, 7.1, 5.484], [4.733, 1.065, 9.851], [7.357, 3.101, 6.125], [5.234, 8.864, 20.056], [7.727, 0.941, 19.011], [7.477, 7.139, 23.354], [4.018, 8.986, 17.289], [10.341, 3.928, 18.033], [8.624, 1.889, 23.781], [5.015, 1.83, 20.118], [8.951, 3.64, 21.968], [4.627, 7.06, 17.929], [8.206, 0.268, 14.112], [3.374, 5.385, 23.779], [0.977, 3.636, 21.776], [0.938, 8.888, 23.734], [8.799, 5.551, 18.638], [6.003, 0.228, 19.585], [8.626, 8.887, 23.782], [3.675, 5.226, 17.595], [6.225, 3.641, 21.769], [7.407, 7.498, 16.287], [2.485, 7.073, 14.38], [7.035, 3.75, 16.226], [7.477, 3.639, 23.355], [3.38, 8.892, 23.778], [6.184, 8.89, 23.723], [4.816, 8.891, 22.248], [2.293, 8.445, 18.637], [10.068, 8.889, 22.259], [3.379, 1.889, 23.778], [10.286, 5.461, 20.142], [3.696, 3.639, 21.961], [7.397, 5.501, 20.014], [8.281, 2.029, 16.298], [10.488, 6.84, 17.86], [3.7, 7.14, 21.968], [5.838, 2.33, 15.353], [4.816, 1.891, 22.248], [7.48, 0.138, 23.355], [0.935, 1.89, 23.736], [10.068, 1.89, 22.26], [2.23, 3.638, 23.358], [1.925, 1.878, 16.604], [7.882, 3.641, 18.27], [8.949, 7.142, 21.963], [6.179, 5.39, 23.726], [2.23, 7.139, 23.359], [6.226, 7.138, 21.767], [0.978, 7.142, 21.775], [0.506, 2.985, 15.533], [3.699, 0.142, 21.962], [10.27, 1.997, 20.038], [8.396, 5.544, 16.598], [2.234, 0.139, 23.36], [2.761, 1.199, 14.78], [5.967, 6.968, 19.623], [2.238, 5.293, 19.021], [3.201, 3.4, 16.519], [5.298, 0.032, 17.746], [0.932, 5.393, 23.727], [2.082, 2.277, 18.736], [8.622, 5.392, 23.778], [4.813, 5.389, 22.25], [1.071, 3.7, 19.638], [6.184, 1.892, 23.722], [7.509, 7.32, 18.323], [4.8, 5.389, 20.08], [9.185, 1.98, 18.174], [0.514, 7.248, 14.907], [8.952, 0.139, 21.969], [0.978, 0.138, 21.779], [6.227, 0.138, 21.769], [1.027, 7.208, 19.567], [10.064, 5.392, 22.254], [5.896, 5.055, 14.903], [2.527, 0.018, 17.337], [5.862, 8.731, 16.046], [0.228, 5.193, 16.083], [2.642, 9.872, 12.566], [8.177, 4.18, 14.39], [4.102, 3.395, 14.432], [6.787, 0.384, 15.747], [5.504, 4.349, 17.539], [8.814, 8.816, 16.131], [9.402, 2.158, 14.003], [0.018, 8.858, 20.075], [1.334, 0.166, 19.424], [0.733, 8.951, 16.562], [2.546, 5.844, 16.041], [6.139, 3.685, 19.582], [9.61, 8.207, 11.972], [9.236, 8.852, 13.888], [0.082, 0.624, 17.56], [2.862, 8.508, 15.743]]}, "structure_after_r2SCAN": {"cell_angstrom": [10.5, 10.5, 29.0], "elements": "O O O O Si O Si O O O O O Si O O Si Si Si O Si Si O O O Si O Si O O Si O O O Si O O O O O Si Si O O Si O O O O O Si Si O O O O O O Si Si O Si O O O Si Si O O Si O O Si O O Hf Hf O O O O O O O O O Hf Hf O Hf O Hf Hf Hf Hf O O Hf O Hf O O O O O O O O Hf Hf O Hf Hf Hf O O O Hf O O O O O O Hf O Hf O O O O O O Hf Hf O O O Hf O O O O Hf Hf O O O Gd O O Dy Dy O O Dy O Gd Dy O Gd O Gd O O", "tags": "10110000110111101011100100001110110111110001000101110100000011100101001011211212112221121211122221221211121222221122222121121111121221211112221211111111111111111111", "positions_angstrom": [[3.806, 8.118, 10.463], [8.443, 6.073, 7.759], [6.524, 5.295, 12.208], [5.146, 9.931, 11.853], [9.724, 2.888, 8.241], [2.887, 0.908, 7.945], [4.263, 3.494, 6.913], [10.034, 6.24, 5.75], [0.828, 8.883, 10.095], [1.056, 1.601, 12.563], [4.219, 4.968, 6.246], [10.441, 6.489, 9.947], [3.449, 1.817, 9.175], [5.501, 6.017, 9.887], [1.358, 6.892, 12.045], [7.697, 0.242, 5.77], [2.018, 2.634, 11.674], [8.454, 5.959, 6.126], [6.985, 1.276, 11.139], [2.151, 5.421, 11.826], [7.092, 5.507, 13.691], [3.634, 6.554, 8.108], [2.22, 6.694, 5.944], [8.831, 2.922, 11.93], [1.938, 1.7, 6.859], [7.77, 4.581, 5.536], [6.352, 8.117, 6.03], [4.83, 7.526, 5.886], [8.089, 5.913, 10.259], [5.839, 0.275, 10.64], [6.906, 3.652, 10.146], [3.028, 2.708, 6.157], [8.913, 8.827, 8.938], [9.243, 5.739, 9.154], [8.655, 2.882, 7.053], [8.99, 2.045, 9.447], [3.905, 7.83, 13.094], [2.796, 5.322, 13.331], [1.246, 4.088, 11.642], [7.973, 2.49, 10.669], [7.491, 9.409, 8.414], [9.236, 10.458, 5.327], [0.541, 7.594, 7.844], [1.814, 0.442, 13.501], [6.641, 9.567, 5.298], [3.904, 3.24, 8.505], [10.012, 4.357, 8.875], [6.574, 9.728, 9.678], [6.643, 8.289, 7.613], [4.013, 6.646, 9.706], [6.701, 5.199, 10.596], [2.21, 2.043, 10.191], [7.672, 0.173, 7.405], [0.547, 10.241, 14.295], [0.144, 10.117, 7.612], [0.609, 8.67, 5.443], [5.844, 3.1, 6.742], [0.024, 8.908, 8.692], [0.727, 7.261, 6.244], [7.322, 1.73, 5.218], [0.252, 7.631, 11.02], [3.447, 2.788, 12.372], [3.06, 5.608, 10.527], [1.306, 0.767, 5.687], [0.179, 10.134, 5.981], [3.86, 8.928, 11.934], [0.671, 2.4, 7.66], [7.602, 7.028, 14.064], [3.73, 6.478, 6.51], [7.495, 7.1, 5.484], [4.676, 1.067, 9.863], [7.357, 3.101, 6.125], [5.068, 8.987, 19.768], [7.553, 1.109, 18.684], [7.323, 7.262, 23.047], [3.875, 9.122, 17.028], [10.18, 4.066, 17.76], [8.47, 2.012, 23.475], [4.848, 1.904, 19.836], [8.797, 3.763, 21.662], [4.472, 7.19, 17.656], [8.09, 0.413, 13.902], [3.22, 5.508, 23.472], [0.823, 3.759, 21.469], [0.784, 9.011, 23.428], [8.628, 5.707, 18.375], [5.867, 0.335, 19.298], [8.472, 9.01, 23.475], [3.513, 5.362, 17.382], [6.071, 3.764, 21.462], [7.212, 7.63, 16.054], [2.352, 7.186, 14.207], [6.937, 3.878, 15.999], [7.323, 3.762, 23.048], [3.226, 9.015, 23.471], [6.03, 9.013, 23.416], [4.662, 9.014, 21.942], [2.1, 8.55, 18.338], [9.914, 9.012, 21.953], [3.225, 2.012, 23.471], [10.108, 5.586, 19.863], [3.542, 3.762, 21.654], [7.219, 5.63, 19.728], [8.21, 2.175, 16.039], [10.298, 6.979, 17.608], [3.546, 7.262, 21.662], [5.762, 2.433, 15.173], [4.662, 2.014, 21.941], [7.326, 0.261, 23.048], [0.781, 2.013, 23.43], [9.914, 2.013, 21.954], [2.076, 3.76, 23.052], [1.825, 2.01, 16.38], [7.762, 3.775, 17.997], [8.795, 7.265, 21.657], [6.026, 5.513, 23.419], [2.076, 7.262, 23.052], [6.072, 7.26, 21.46], [0.825, 7.265, 21.468], [0.427, 3.084, 15.309], [3.546, 0.265, 21.655], [10.107, 2.142, 19.759], [8.208, 5.713, 16.37], [2.08, 0.262, 23.053], [2.68, 1.299, 14.608], [5.797, 7.088, 19.332], [2.057, 5.442, 18.791], [3.076, 3.554, 16.301], [5.153, 0.155, 17.49], [0.778, 5.516, 23.42], [1.93, 2.442, 18.479], [8.468, 5.515, 23.471], [4.659, 5.512, 21.944], [0.9, 3.849, 19.354], [6.03, 2.015, 23.415], [7.342, 7.481, 18.078], [4.626, 5.508, 19.776], [9.069, 2.119, 17.903], [0.372, 7.41, 14.703], [8.798, 0.262, 21.662], [0.824, 0.261, 21.472], [6.073, 0.261, 21.462], [0.86, 7.321, 19.283], [9.91, 5.515, 21.947], [5.827, 5.154, 14.699], [2.425, 0.159, 17.12], [5.688, 8.866, 15.793], [0.022, 5.308, 15.782], [2.588, 9.913, 12.471], [8.158, 4.336, 14.233], [4.045, 3.506, 14.264], [6.716, 0.496, 15.546], [5.369, 4.524, 17.246], [8.592, 8.967, 15.938], [9.323, 2.246, 13.846], [-0.153, 8.969, 19.801], [1.22, 0.284, 19.167], [0.592, 9.064, 16.355], [2.369, 6.022, 15.891], [5.976, 3.764, 19.263], [9.534, 8.174, 11.833], [9.108, 8.968, 13.692], [-0.034, 0.771, 17.295], [2.701, 8.668, 15.505]]}, "notes_on_the_results": {"known_limit": "Where our DFT code holds a lanthanide's 4f shell in the core, it uses pslibrary's PAW files with an added f projector. That projector was set by agreement with VASP, so a repeat in VASP isn't wholly independent. "}, "run_times": ["melt and quench of 2 cells with the learned potential PET-MAD, 64 runs (164 atoms): 2,118 to 5,476 s each on 4 vCPUs (AMD EPYC, Intel Xeon).", "r²SCAN relaxation in VASP, 128 runs (164 atoms): 1,031 to 5,583 s each on 16 vCPUs (AMD EPYC, Intel Xeon).", "HSE06 single point in VASP, 4 runs (164 atoms): 1,487 to 2,239 s each on 16 vCPUs (AMD EPYC)."]}